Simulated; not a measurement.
{"formula": "RbPaOCl4", "space_group": "C2/m", "property": "band gap", "method": {"name": "HSE06, without phonons or spin–orbit coupling, but for the values that name the coupling", "program": "dft", "known_error": "In our three tests on gaps that end in an empty f level, HSE06 without spin–orbit coupling lay 0 to 1.1 eV above the measured optical gap."}, "notes": ["HSE06's band edges were sought on its k-mesh, at points where the ground state's bands lie at or near their edges, and where its own levels pointed to a narrower gap. So a place that symmetry doesn't fix is usually taken from those bands, and is only rough.", "The change that spin–orbit coupling makes to the gap is from HSE06 made self-consistent with it.", "Coordinates of k are in the reciprocal axes of the conventional cell.", "The remaining notes are on the crystal's structure and ground state.", "Few compounds of Pa have been made, so a missing competing phase is likelier than usual."], "caution": "The crystal's structure or ground state is in some doubt; see the notes after the results.", "structure": {"cell": {"a": 12.089, "b": 4.167, "c": 7.931, "beta": 109.67}, "sites": [["Rb", "2a", 0, 0, 0], ["Pa", "2d", 0, 0.5, 0.5], ["O", "2c", 0, 0, 0.5], ["Cl", "4i", 0.3444, 0, 0.1784], ["Cl", "4i", 0.3503, 0, 0.6708]], "relaxed_in": "r²SCAN+rVV10", "starting_structure": "a guess, made by putting other elements into another crystal's structure, and relaxing or resizing it with learned potentials"}, "values": {"band_gap_eV": 4.5, "gap_type": "indirect", "valence_top_at": "Γ", "conduction_bottom_at": "zone-boundary point k = (0.5, 0.5, 0)", "least_direct_gap_eV": 4.6, "least_direct_gap_at": "near k = (0.63, 0.22, 0.13)", "band_gap_with_spin_orbit_eV": 4.2, "least_direct_gap_with_spin_orbit_eV": 4.42}, "ground_state": {"method": "r²SCAN+rVV10", "program": "dft", "energy_above_hull_meV_per_atom": 0, "band_gap_eV": 3.08, "band_gap_with_spin_orbit_eV": 2.81, "magnetic_order": "none"}, "notes_on_the_results": {"notes": ["The remaining notes are on the crystal's structure and ground state.", "The crystal's strongest bonds, judged by their lengths, formed layers before its relaxation, and now form a three-dimensional network."]}, "run_times": {"this_property": ["HSE06 single point with band energies, 2 runs (7 atoms, 30 k-points): 28 s (bands at 2 k-points) and 53 s (bands at 9 k-points) on 16 vCPUs (AMD EPYC).", "HSE06+SOC single point with band energies (7 atoms, 30 k-points, bands at 2 k-points): 2.4 min on 16 vCPUs (AMD EPYC).", "Together these used 60 vCPU-minutes."]}}